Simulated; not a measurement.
{"material": "amorphous Si₆₆La₃₄ oxide", "nominal_atomic_percent": {"La": 12.01, "O": 64.66, "Si": 23.32}, "how_its_cells_were_made": "The learned potential PET-MAD-S 1.6 cooled 6 melts of about 100 atoms (starting temperature 3600 to 4100 K) at 79 to 89 K/ps, with its pressure corrected to DFT's, to 45% of their starting temperature, and then to 300 K in a few ps. VASP, in r²SCAN+rVV10 without spin, then relaxed each glass's atoms and volume at 0 K. Springs kept the hot anions from pairing. So fast a quench leaves more disorder than a real glass has, and the composition may really crystallise or unmix.", "cell": "Number 6 of 6. One cell's values scatter about the glass's.", "atoms_in_the_cell": {"La": 12, "O": 64, "Si": 23}, "structure": {"method": "A learned potential's quench, last relaxed in r²SCAN+rVV10 by our DFT code.", "cubic_cell_side_angstrom": 11.249, "positions_angstrom": {"La": [[4.5, 6.44, 5.5], [6.89, 9.89, 4.4], [10.65, 4.8, 3.03], [1.82, 3.93, 7.26], [10.64, 0.87, 7.26], [8.65, 7.38, 6.44], [3.47, 5.79, 1.36], [2.87, 10.83, 5.84], [0.17, 2.96, 10.78], [2.91, 9.04, 9.45], [5.41, 2.78, 9.89], [6.09, 9.61, 0.38]], "O": [[0.12, 7.9, 6.1], [1.26, 4.8, 9.54], [2.69, 11.14, 8.3], [7.81, 1.24, 0.3], [4.62, 3.33, 2.7], [2.66, 6.87, 10.58], [4.36, 1.22, 5.93], [9.95, 1.2, 9.89], [11.05, 1.6, 4.2], [0.37, 8.83, 3.69], [2.57, 8.7, 6.98], [6.29, 6.27, 9.32], [9.6, 10.03, 7.79], [4.74, 4.73, 10.86], [5.1, 0.74, 10.86], [11.2, 2.44, 1.79], [6.88, 7.36, 4.53], [1.53, 1.83, 6.09], [3.66, 7.23, 3.37], [2.41, 2.1, 3.66], [5.28, 9.17, 2.47], [7.22, 4.64, 11.06], [6.02, 2.68, 7.38], [10.0, 6.02, 7.55], [9.34, 9.11, 4.96], [9.22, 0.84, 2.52], [10.69, 3.44, 7.49], [5.61, 6.96, 0.57], [2.69, 9.79, 3.13], [7.67, 2.25, 9.17], [1.03, 1.93, 8.77], [10.15, 7.33, 1.87], [9.75, 4.46, 0.86], [4.51, 9.21, 4.9], [5.17, 8.7, 9.34], [2.23, 6.18, 6.42], [8.48, 1.52, 6.75], [8.87, 5.64, 4.42], [6.16, 2.68, 4.81], [4.16, 4.01, 6.03], [5.92, 7.29, 7.05], [6.75, 0.09, 2.47], [3.6, 1.08, 1.74], [7.81, 6.46, 2.16], [8.68, 6.71, 11.01], [2.49, 3.57, 1.33], [3.54, 10.05, 0.23], [7.13, 10.05, 6.74], [7.68, 10.91, 9.44], [7.68, 8.41, 8.64], [8.15, 4.15, 7.41], [9.52, 4.47, 9.63], [0.41, 10.51, 5.71], [0.48, 11.1, 2.29], [6.31, 4.99, 3.63], [2.47, 1.11, 10.66], [1.14, 7.33, 8.54], [1.12, 6.11, 1.93], [0.86, 3.99, 4.7], [3.51, 2.5, 8.61], [7.26, 2.73, 2.42], [1.09, 8.74, 1.22], [0.1, 6.88, 10.85], [8.13, 8.96, 1.15]], "Si": [[1.29, 6.36, 9.86], [4.03, 8.82, 3.38], [1.48, 7.51, 6.93], [0.35, 7.28, 1.15], [7.51, 6.14, 3.69], [7.75, 1.21, 1.95], [1.16, 2.42, 4.64], [8.38, 1.02, 10.04], [10.94, 9.19, 5.14], [1.16, 9.66, 2.57], [8.03, 9.97, 8.08], [3.66, 0.4, 0.28], [6.18, 7.71, 8.57], [8.81, 5.08, 10.97], [6.11, 3.38, 3.37], [8.65, 7.47, 1.21], [6.0, 5.77, 10.83], [7.65, 2.6, 7.52], [3.21, 2.54, 2.32], [9.65, 4.54, 7.97], [5.04, 2.65, 6.03], [10.8, 1.15, 2.65], [2.48, 1.31, 9.01]]}}, "density": {"method": "The volume that VASP's r²SCAN+rVV10 gave after the learned potential's quench.", "known_error": "It was 4% from the measured density (root mean square) in 45 oxide glasses and dense films.", "g_per_cm3": 3.89}, "thermal_conductivity": {"method": "Calculated by the harmonic theory of Allen and Feldman, in r²SCAN+rVV10 without spin, by our plane-wave PAW DFT code. That relaxed the cell's atoms again at its volume, to 0.003 eV/Å, and found its force constants by perturbation theory, at 500 eV and Γ. They were interpolated to 4×4×4 wavevectors, with the long-ranged forces of the Born charges. A mode's diffusivity sums its couplings to the others by the heat flux, and we gave that sum's delta function a Gaussian's standard deviation of 1.3 meV, which is four spacings of the lower half of the modes. The modes have Bose–Einstein statistics, and the structure is frozen at every temperature. Anharmonicity, the long free paths of sound waves, any electrons' heat and a film's interfaces are left out.", "known_error": "It usually reads low, and it failed its check on films. For about 55 bulk oxide glasses at room temperature, it gave a median 0.8 of the measured value, and 0.65 to 1.1 for eight in ten. About a quarter of those were measured as diffusivities, which we multiplied by our own heat capacities. For 19 oxide and nitride films the median was 0.8 too, but that range was 0.5 to 1.6, and it predicted the changes between one laboratory's films no better than assuming none. In–Zn and In–Ga–Zn oxides read 0.45 to 0.75, and no oxide of Hf or Zr could be checked. Other temperatures are nearly unchecked, and the cold values can be much lower still, as Si₃N₄'s was at 100 K.", "at_300_k_w_per_m_k": 0.65, "along_x_y_and_z_at_300_k_w_per_m_k": [0.663, 0.606, 0.682], "by_temperature_w_per_m_k": {"100 K": 0.363, "150 K": 0.476, "200 K": 0.553, "250 K": 0.608, "300 K": 0.65, "400 K": 0.708, "500 K": 0.745, "600 K": 0.769}}, "dielectric_response": {"method": "Perturbation theory in r²SCAN+rVV10 by our DFT code, on a shifted 2×2×2 mesh, with the ions' part from the harmonic modes at Γ. One soft mode can dominate that part in a cell.", "known_error": "These weren't themselves checked against measurements. In 356 oxide cells both constants were a median 2% above those of a method in VASP, whose static constant erred by about 25% against measured oxides. That one was 1.6 to 1.8 times too high for five of nine films with much La or Zr, and only 0.4 to 0.6 of the four highest measured constants, those of Nb₂O₅, SrTa₂O₆, LaLuO₃ and a bismuth borate.", "electronic_dielectric_constant": 2.9, "static_dielectric_constant": 9.84, "mean_born_charges_e": {"La": 3.98, "O": -1.91, "Si": 3.24}}, "run_times": ["r²SCAN+rVV10 relaxation, perturbation theory with a field and Allen–Feldman sums in our DFT code (99 atoms): 487 s on 16 vCPUs (AMD EPYC)."]}